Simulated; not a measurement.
{"formula": "SrMg2Ir2B", "space_group": "P4/mmm", "property": "orbital make-up of the electronic states", "method": {"name": "r²SCAN, with Löwdin's projections of the states", "program": "our DFT code", "known_error": "In our tests on 61 crystals, our DFT code and VASP agreed within 0.05 eV on a centre and 1 point on a share nine times in ten, but another choice of orbitals often changes a share by 10 to 60% of itself, and typically moves a centre by 0.1 eV, or by 0.3 for an early metal's d and 0.7 for a metal's p."}, "notes": ["Our DFT code projects the states on free atoms' orbitals, made orthogonal by Löwdin's method, and our own script averages over energy, so counts and shares are approximate.", "A shell's centre is the mean energy of the middle 80% of its filled states, over all its element's atoms, and its marks are the means around their 10% and 90% points. Its count includes its share of the bonds, so a formally empty shell has one too.", "Energies are from the Fermi level, and states are counted down to −12 eV, or −17 for B 2p. A shell may have gaps between its marks, so its centre is a mean and needn't be a level. Weight in a distant band can pull a mark far out, and the centre too.", "Densities of states are of both spins, and are converged to about 5%, except beside narrow peaks and in dips. Those at the Fermi level are averaged over about 0.1 eV, so beside a steep edge they take in its tail.", "The rest of the states lies in shells that aren't named, such as most elements' outer s, or in no orbital, as between the atoms. Most metals' empty p shells aren't projected on, so their neighbours' counts and shares take in part of that weight.", "The empty d shell of Sr is projected on for the shares, and not for the counts.", "The d shell of Sr is wide enough to take in part of the neighbours' states, so its weight at the Fermi level can be too high.", "These states are calculated without spin–orbit coupling, which would split Ir 5d."], "structure": {"cell": {"a": 4.22, "c": 6.281}, "sites": [["Sr", "1a", 0, 0, 0], ["Mg", "2h", 0.5, 0.5, 0.2492], ["Ir", "2e", 0, 0.5, 0.5], ["B", "1b", 0, 0, 0.5]], "relaxed_in": "r²SCAN", "starting_structure": "a calculated one from the Alexandria database"}, "values": {"filled_shells": {"Ir 5d": {"electrons_per_atom": 8.3, "centre_eV": -3.12, "lower_mark_eV": -5.3, "upper_mark_eV": -1.4}, "B 2p": {"electrons_per_atom": 2.7, "centre_eV": -4.21, "lower_mark_eV": -6.7, "upper_mark_eV": -1.4}}, "states_at_the_fermi_level_per_eV_per_atom": 0.47, "mean_states_per_eV_per_atom_in_ranges_from_the_fermi_level": {"−1.5 to 0 eV": 0.43, "−0.3 to 0 eV": 0.33, "0 to 0.3 eV": 0.44, "0 to 1.5 eV": 0.44}, "shares_at_the_fermi_level_percent": {"Sr 4d": 40, "Ir 5d": 16, "B 2p": 6, "the rest": 38}, "states_at_the_fermi_level_per_eV_per_atom_of_its_element": {"Sr 4d": 1.13, "Ir 5d": 0.22, "B 2p": 0.17}}, "ground_state": {"method": "r²SCAN", "program": "our DFT code", "energy_above_hull_meV_per_atom": 85, "magnetic_order": "none"}, "notes_on_the_results": {"notes": ["Within 1.5 eV of the Fermi level the density of states, per eV and atom and averaged over about 0.1 eV, is highest (0.88) at −1.35 eV. Within 1.5 eV of the Fermi level it is lowest (0.16) at +0.60 eV."]}, "run_times": {"this_property": ["Our DFT code, r²SCAN single point with density of states, 2 runs (6 atoms, 486 k-points, 2,816-point k-mesh for the density of states): 28 to 29 s each on 4 vCPUs (AMD EPYC).", "Of these, the runs added for the analysis of the shells (methods run: r²SCAN) used 1.9 vCPU-minutes.", "Of these, the runs added for the analysis of the Fermi level (methods run: r²SCAN) used 1.9 vCPU-minutes.", "A calculation may also rest on runs that weren't added for it."]}}